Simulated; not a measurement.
{"formula": "AgAlTe2", "space_group": "I-42d", "property": "surface energy and band edges", "of": {"face": "(1 0 2)", "termination": "Te, with Ag2Al2Te2 at 0.09 Å beneath it as cut"}, "method": {"name": "r²SCAN+rVV10 on a slab, with HSE06 for the band edges that are marked so", "program": "dft", "known_error": "In our tests on ten faces, ionisation energies were on average 0.4 eV off in HSE06 and 0.8 in r²SCAN, and up to 1.1 and 1.7 too low (MgO), and seven faces' affinities 0.3 and 0.4 eV off on average, and up to 0.9 and 1.2; the surface energy is untested."}, "notes": ["The band edges are the crystal's own, and leave out the face's states in the gap.", "The cut breaks 3.6 Ag–Te (2.78 Å) and 3.6 Al–Te (2.62 Å) bonds per nm², for the two new faces together.", "The slab is bare and stoichiometric. A learned potential (PET-OMat) chose its cut and starting positions, from which r²SCAN+rVV10 relaxed it, with its middle held. A reconstruction may have been missed.", "The remaining notes are on the crystal's structure and ground state.", "r²SCAN+rVV10 puts Cu's and Ag's filled d levels too high, so such a compound's gap is typically 0.6 to 1.1 eV too narrow, and can close.", "With spin–orbit coupling a gap in r²SCAN+rVV10 is usually too narrow, so it needn't be nearer the real one than the gap without."], "structure": {"cell": {"a": 6.346, "c": 12.017}, "sites": [["Ag", "4a", 0, 0, 0], ["Al", "4b", 0, 0, 0.5], ["Te", "8d", 0.2708, 0.25, 0.125]], "relaxed_in": "r²SCAN+rVV10", "starting_structure": "a measured one from the Crystallography Open Database", "slab": {"atoms": 64, "thickness_A": 17.5, "surface_cell": {"a": 6.35, "b": 17.48, "gamma": 90.0}}}, "values": {"surface_energy_J_per_m2": 0.48, "ionisation_energy_eV": 5.4, "electron_affinity_eV": 3.68, "ionisation_energy_hse06_eV": 5.67, "electron_affinity_hse06_eV": 3.55, "gap_at_face_eV": 1.47, "empty_surface_states_below_conduction_bottom_eV": 0.25, "tensile_surface_stress_averaged_over_directions_N_per_m": 0.4, "outer_atoms_move_out_from_slab_middle_A": {"Te": 0.46}}, "ground_state": {"method": "r²SCAN+rVV10", "program": "dft", "energy_above_hull_meV_per_atom": 0, "magnetic_order": "none"}, "notes_on_the_results": {"notes": ["Relaxing forms new Ag–Ag bonds of 3.09 Å.", "The values leave out spin–orbit coupling, which takes the crystal's gap from 1.71 to 1.55 eV, and can move both band edges."]}, "run_times": {"this_property": ["The learned potential PET-OMat, first guess at the structure, which DFT may not use (8 atoms): 12 s on 4 vCPUs (Intel Xeon).", "The learned potential PET-OMat, screening and relaxations of candidate slabs, 3 runs (at most 128 atoms): from 47 s (1 face) to 4.9 min (13 faces) on 16 vCPUs (Intel Xeon), summing to 7.3 min.", "r²SCAN+rVV10 relaxation in a fixed cell, 6 runs (cell with vacuum): from 99 s (24 atoms, 9 k-points, 4 steps) to 12 min (64 atoms, 3 k-points, 5 steps) on 16 vCPUs, summing to 37 min.", "r²SCAN+rVV10 single point, 8 runs (cell with vacuum): from 49 s (24 atoms, 9 k-points) to 6.5 min (64 atoms, 8 k-points) on 16 vCPUs, summing to 17 min.", "r²SCAN+rVV10 single point, 5 runs: from 26 s (8 atoms, 60 k-points) to 82 s (24 atoms, 4 k-points, cell with vacuum) on 4 vCPUs, summing to 4.0 min.", "r²SCAN+rVV10 single point with band energies, 3 runs (cell with vacuum): from 3.7 min (32 atoms, 12 k-points, bands at 20 k-points) to 13 min (64 atoms, 8 k-points, bands at 14 k-points) on 16 vCPUs (AMD EPYC), summing to 23 min.", "r²SCAN+rVV10 single point with band energies, 2 runs (8 atoms, bands at 1 k-point): 16 s (32 k-points) and 17 s (75 k-points) on 4 vCPUs (AMD EPYC).", "HSE06 single point with band energies (8 atoms, 75 k-points, bands at 4 k-points): 80 s on 16 vCPUs (Intel Xeon).", "HSE06 single point, 3 runs (cell with vacuum): from 7.9 min (24 atoms, 4 k-points) to 37 min (40 atoms, 2 k-points) on 16 vCPUs (AMD EPYC), summing to 53 min.", "Together these used 37 vCPU-hours.", "These runs were for 3 cuts of its faces together."]}}